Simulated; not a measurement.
{"formula": "KAgMoCl6", "space_group": "P-31c", "property": "relaxed structure and formation energy", "method": {"name": "r²SCAN+U+rVV10 (U = 2.7 eV on Mo)", "program": "dft", "known_error": "On oxides and halides with a U in our tests, it missed measured formation enthalpies by 0.03 eV per atom and volumes by 2% on average. Its competing phases and elements may have used any of our builds. Put on one zero, their energies agreed within 0.13 meV per atom in nine of ten, but about one magnetic run in fifty ended in another state."}, "notes": ["A learned potential took the relaxation's first steps, and DFT finished it. No distortion of lower symmetry was looked for, except any that an order of spins or orbitals brings, so the crystal may be unstable against one.", "The hull is built from a list of measured and predicted phases of these elements, in the same method. Most of those were relaxed by a learned potential and then loosely by DFT, which in a few left the potential's cell as it was.", "The energies of the metals with a U, and of O₂, F₂ and Cl₂, each have a shift that is fitted to measured formation enthalpies.", "The formation energy is relative to bcc K, fcc Ag, Mo's fitted energy and Cl₂'s fitted energy.", "Our list of phases has no other structure of this formula, so none was compared.", "r²SCAN+U+rVV10 can choose the wrong magnetic order, or give one to a crystal that really has none."], "caution": "Some of these results are doubtful; see the notes after them.", "values": {"formation_energy_eV_per_atom": -1.226, "energy_above_hull_meV_per_atom": 62, "band_gap_eV": 0.21, "gap_is_direct": false, "least_direct_gap_eV": 0.29, "density_g_per_cm3": 3.02, "volume_Å3_per_atom": 27.82, "magnetic_order": "ferromagnetic", "kind_of_order_is_decided_in_this_method": false, "net_moment_μB_per_formula_unit": 2.0, "dimensions_of_bonding": 3, "is_polar": false, "nearest_neighbours_Å": {"Mo–Cl": 2.41, "Ag–Cl": 2.72, "K–Cl": 3.05}, "neighbours": {"K": "6 Cl at 3.05 Å [KCl₆ octahedron]", "Ag": "6 Cl at 2.72 Å [AgCl₆ octahedron, angles 75 to 96°]", "Mo": "6 Cl at 2.41 Å [MoCl₆ octahedron, angles 87 to 93°]", "Cl": "1 Mo at 2.41 Å, 1 Ag at 2.72 Å (Mo–Cl–Ag 99°) and 1 K at 3.05 Å"}, "shortest_distances_of_other_pairs_Å": {"Ag–Mo": 3.9}, "lowest_mixture_of_other_formulas": [{"formula": "K2MoCl6", "space_group": "I4/m", "share_of_atoms": 0.5, "formation_energy_eV_per_atom": -1.676, "structure_is_from": "our own calculations"}, {"formula": "MoCl3", "space_group": "C2/m", "share_of_atoms": 0.222, "formation_energy_eV_per_atom": -1.308, "structure_is_from": "the Materials Project"}, {"formula": "Ag3Cl5", "space_group": "C2/m", "share_of_atoms": 0.148, "formation_energy_eV_per_atom": -0.551, "structure_is_by_analogy": true}, {"formula": "Ag3Cl4", "space_group": "P-1", "share_of_atoms": 0.13, "formation_energy_eV_per_atom": -0.596, "structure_is_by_analogy": true}], "energy_above_that_mixture_meV_per_atom": 62}, "structure": {"cell": {"a": 6.755, "c": 12.672}, "sites": [["K", "2b", 0, 0, 0], ["Ag", "2c", "1/3", "2/3", 0.25], ["Mo", "2d", "2/3", "1/3", 0.25], ["Cl", "12i", 0.0357, 0.3844, 0.64]], "relaxed_in": "r²SCAN+U+rVV10 (U = 2.7 eV on Mo)", "before_relaxation": {"source": "a calculated one from the Alexandria database", "space_group": "P-31c", "cell": {"a": 6.891, "c": 13.188}, "sites": [["K", "2b", 0, 0, 0], ["Ag", "2c", "1/3", "2/3", 0.25], ["Mo", "2d", "2/3", "1/3", 0.25], ["Cl", "12i", 0.0401, 0.3901, 0.645]]}}, "notes_on_the_results": {"notes": ["Through its 6 Cl, Ag shares edges with 3 Mo. Through its 6 Cl, Mo shares edges with 3 Ag. That count leaves out K.", "The magnetic order is undecided, since the lowest states are too close to rank with confidence.", "The gap depends on the order: in r²SCAN+U+rVV10 and on the same k-points, another state, with opposed spins and no net moment, has a gap that is 0.06 eV wider.", "Occupations of the d shells' natural orbitals, out of 1 for each spin, with U = 2.7 eV on Mo: Mo, majority 0.98 × 2, 0.42 × 2, 0.39 and minority 0.36 × 2, 0.18, 0.14 × 2.", "The electrons with a U may settle in several states, and this is the lowest that a search found in this cell.", "The band gap is indirect, from a point near k = (0.66, −0.33, 0.16) to Γ. Both edges of the gap belong to the majority spin. The least direct gap within one spin lies at Γ. Here k is in the reciprocal axes of the conventional cell.", "The gap in r²SCAN+U+rVV10 may be too narrow, but a U on Mo or W can also open a gap in a crystal that is really a metal."]}, "run_times": {"relaxation_and_ground_state": ["The learned potential PET-MAD, first guess at the structure, which DFT may not use (18 atoms): 14 s on 4 vCPUs (AMD EPYC).", "r²SCAN+U+rVV10 single point, 11 runs (18 atoms, spin-polarised): from 14 s to 89 s (both of those: 32 k-points) on 4 vCPUs, summing to 6.1 min.", "r²SCAN+U+rVV10 single point, 7 runs (spin-polarised): from 12 s (36 atoms, 16 k-points, light settings) to 40 s (36 atoms, 48 k-points) on 16 vCPUs, summing to 2.7 min.", "r²SCAN+U+rVV10 search for the lowest filling of the orbitals, 2 runs (18 atoms, 12 k-points, spin-polarised, light settings): 45 s to 6.0 min each on 4 vCPUs (Intel Xeon).", "r²SCAN+U+rVV10 single point, 2 runs (18 atoms, 32 k-points): 27 s (light settings) and 4.1 min (spin-polarised) on 4 vCPUs (Intel Xeon).", "r²SCAN+U+rVV10 relaxation (18 atoms, 48 k-points, spin-polarised, 6 steps): 33 s on 16 vCPUs (Intel Xeon).", "r²SCAN+U+rVV10 single point with band energies, 3 runs (18 atoms, 96 k-points, spin-polarised): from 21 s (bands at 21 k-points) to 44 s (bands at 52 k-points) on 16 vCPUs (Intel Xeon), summing to 92 s.", "Together these used 2.4 vCPU-hours."]}}